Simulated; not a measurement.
{"formula": "CaCu2O3", "space_group": "Pmmn", "property": "vacancy", "of": {"defect": "Ca vacancy", "charge": 0}, "method": {"name": "r²SCAN supercell, relaxed in a fixed cell", "program": "our DFT code", "known_error": "In 25 pure metals the vacancy's energy was 0.3 eV from the measured one on average and up to 1.1 eV off, and five vacancies other than O's in compounds with a gap were 0.2 to 1.1 eV too low; no alloy or metallic compound was checked, and of magnetic compounds only two oxides, whose O vacancies were 0.3 and 0.9 eV too high."}, "notes": ["Those differ slightly, which adds to the error of any difference between the runs, and can by itself fail a check.", "It is in an antiferromagnetic supercell of 96 atoms that repeats every 10.7 Å.", "In the compound the chemical potential of Ca is at most its element's, and wherever it is lower, the vacancy costs less by as much.", "Only the neutral defect was calculated, though in a crystal with a gap a charged one may cost less.", "The remaining notes are on the crystal's structure and ground state.", "r²SCAN can choose the wrong magnetic order, or give one to a crystal that really has none."], "caution": "Some of these results are doubtful; see the notes after them.", "structure": {"origin_choice": 2, "cell": {"a": 4.046, "b": 10.249, "c": 3.524}, "sites": [["Ca", "2a", 0.25, 0.25, 0.1164], ["Cu", "4e", 0.25, 0.5846, 0.377], ["O", "2b", 0.25, 0.75, 0.1526], ["O", "4e", 0.25, 0.0844, 0.5908]], "relaxed_in": "r²SCAN", "starting_structure": "a calculated one from the Materials Project"}, "values": {"formation_energy_with_its_atom_put_in_its_element_eV": 7.6, "the_same_with_no_atom_moved_eV": 8.56, "element_as": "fcc Ca (space group Fm-3m)", "change_of_net_moment_muB": 0.0}, "ground_state": {"method": "r²SCAN", "program": "our DFT code", "energy_above_hull_meV_per_atom": 36, "magnetic_order": "antiferromagnetic"}, "notes_on_the_results": {"notes": ["Relaxing moves the nearest atoms: 6 O by between 0.10 Å inwards and 0.40 Å outwards. The distances that shorten by 0.4 Å or more, to under 3.6 Å, are 2 Cu–O from 3.27 to 2.84 Å.", "The crystal's gap in r²SCAN is 1.16 eV, and the vacancy leaves 2.0 empty states in it, about 0.3 eV above the valence band, and 2.0 empty states in it, about 0.7 eV above the valence band. Further empty levels lie down to about 0.1 eV under the conduction band.", "Many real oxides, nitrides and halides trap a hole on one or two anions beside a cation's vacancy, and a functional without exact exchange tends to spread it. So such a vacancy's empty levels may lie much deeper in the gap, and nothing here shows that it is a shallow acceptor.", "A learned potential (PET-OMat) gave DFT its first guess, and found no other low minimum by pushing the atoms around this vacancy. From the undistorted crystal, DFT reached the same energy. Four further starting structures for DFT had a new bond between two of the vacancy's anions. Those gave no clearly lower form.", "The remaining notes are on the crystal's structure and ground state.", "An estimate puts this formula's other structure higher. It rests on a stored DFT result in VASP's r²SCAN, shifted by a fit to the scale of our DFT code's r²SCAN. Only the shift depends on a structure that a learned potential relaxed.", "Without a U, the gap in r²SCAN of a compound with moments on an open d shell can be several times too narrow."]}, "run_times": {"this_property": ["The learned potential PET-OMat, relaxations of a supercell with a vacancy (95 atoms, 1 defect position): 59 s on 16 vCPUs (Intel Xeon).", "Our DFT code, r²SCAN relaxation in a fixed cell, 7 runs (5 k-points, spin-polarised): from 93 s (96 atoms, 5 steps) to 4.7 min (95 atoms, 15 steps) on 16 vCPUs (AMD EPYC), summing to 22 min.", "Our DFT code, r²SCAN single point, 2 runs (spin-polarised): 13 s (24 atoms, 80 k-points) and 2.5 min (95 atoms, 5 k-points) on 16 vCPUs (AMD EPYC).", "Our DFT code, r²SCAN single point (24 atoms, 20 k-points, spin-polarised): 15 s on 4 vCPUs (AMD EPYC).", "Our DFT code, r²SCAN single point (95 atoms, 20 k-points, spin-polarised): 14 min on 16 vCPUs (AMD EPYC).", "Together these used 11 vCPU-hours.", "Its runs, timed or not, include those on the perfect crystal, but not any shared ones behind its element's energy."]}}